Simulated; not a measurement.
{"reaction": "[V(nPr)4]2 → 2 V(nPr)4", "what": "Splitting the dimer of tetrapropylvanadium, in the gas", "ligands": {"nPr": "propyl"}, "about": "Each species is calculated as one uncharged molecule in vacuum, in its lowest form found, whatever its form in a real solid, liquid or vapour. Molecules are chosen to fill series, and some have never been made.", "series": ["Splitting the dimer of M(nPr)4, in the gas", "Splitting the dimer of VZ4, in the gas"], "method": {"program": "The DFT code, in Gaussian basis sets, with all electrons and scalar relativity (X2C).", "structures": "Shapes, conformers and spins were searched with the learned potential OrbMol-v2. The lowest few of each spin were then relaxed in PBE0-D3(BJ), which also gave the harmonic vibrations. That used x2c-TZVPPall on C and H, and the energies' basis on other atoms.", "energies": "Single points on those structures, each with a search for lower electronic states, in x2c-TZVPPall (quadruple zeta from K on) with added diffuse functions, and with no counterpoise correction. Open shells are unrestricted, and so is a singlet where that lowers it. Each species has the spin that is lowest in ωB97M-V, which is the main method. ωB97M(2) is a double hybrid. Its second-order term can fail badly for a partly filled d shell, above all in the first row.", "thermal_terms": "An ideal gas at 1 bar, of rigid rotors with PBE0-D3(BJ)'s unscaled harmonic vibrations. The entropy of modes under about 100 cm⁻¹ is damped by Grimme's formula. Only one conformer counts, so entropies and free energies of floppy molecules are rough. All the methods share these terms, and the spin–orbit shift.", "charges_and_bond_orders": "Intrinsic charges and spin populations come from the DFT code's own form of intrinsic atomic orbitals, and bond orders are Wiberg–Mayer indices in similar orbitals.", "spin_orbit_coupling": "Only degenerate radicals' first-order lowering is counted, from their PBE0 orbitals, or for a free atom from the DFT code's built-in PBE atom."}, "check_against_measurements": "This reaction counts as unchecked, as the check had too few cases like it. On 20 measured enthalpies of splitting dimers (halides of Li, Na, K, Al, Ga, In, Sn and Fe, and Al2Me6), ωB97M-V is off by a mean of 5 kJ/mol (3.1%), and passes the marks that were set beforehand.", "check_of_the_search": "Of 139 random reactions that were searched again, with 2.5 times the effort and other random starts, 0 of 263 species and 2 of 32 saddles came out over 4 kJ/mol lower. The largest fall in a barrier was 41 kJ/mol (13%). The reaction enthalpies moved by a mean of 0.1 kJ/mol (0.04%). That leaves out 1 whose repeat hadn't ended.", "doubts": ["Some of these results are doubtful; see the notes after them."], "products_less_reactants": {"enthalpy_at_298_K_kJ_per_mol": {"ωB97M-V": 26.4, "PBE0-D3(BJ)": 26.6, "r²SCAN-D4": 18.3, "ωB97M(2)": 23.3}, "agreement": "The 4 values agree on its sign. They span 8 kJ/mol, or 32% of ωB97M-V's.", "its_parts_kJ_per_mol": {"ωB97M-V electronic energy": 34.2, "spin–orbit shift": 0.0, "PBE0-D3(BJ) zero-point energy": -5.9, "heating to 298 K": -1.8}, "PBE0-D3(BJ)_entropy_at_298_K_J_per_mol_K": 207, "ωB97M-V_Gibbs_energy_at_1_bar_kJ_per_mol": {"298 K": -35, "500 K": -81, "700 K": -126}, "D3(BJ)_dispersion's_part_of_PBE0's_value_kJ_per_mol": 45.1}, "ceilings_on_the_rate": {"method": "A rough ceiling, as no path was searched: the equilibrium constant, times the rate at which the two products would rejoin if every collision of hard spheres 5 Å across did so, and at most kT/h. A barrier to rejoining, a change of spin or the need to line up makes the real rate lower, perhaps by powers of ten. It's the forward rate alone, in the high-pressure limit, so a small molecule at a reactor's pressure can be far slower, and a surface far faster. The rates aren't checked against measurements, and an error of 10 kJ/mol changes one 8-fold at 300 °C. The methods share their entropies, whose error can be tenfold too, and isn't in the spread.", "200 °C": "In every method it's at the cap that kT/h sets, 10^13.0 per s, so the energies don't limit it.", "300 °C": "In every method it's at the cap that kT/h sets, 10^13.1 per s, so the energies don't limit it.", "400 °C": "In every method it's at the cap that kT/h sets, 10^13.1 per s, so the energies don't limit it."}, "species": [{"species": "[V(nPr)4]2", "name": "tetrapropylvanadium dimer", "formula": "C24H56V2", "spin": "singlet", "⟨S²⟩_in_ωB97M-V": 1.038, "spins_tried": ["singlet", "triplet"], "electronic_energies_of_other_low_spins_over_this_one_kJ_per_mol": {"triplet": {"ωB97M-V": 0.0, "PBE0-D3(BJ)": 0.0, "r²SCAN-D4": 0.0, "ωB97M(2)": 0.0}}, "starts_relaxed": {"by the learned potential": 110, "by DFT, until clearly higher": 6}, "in_PBE0-D3(BJ)": {"bonds_to_the_centre": [{"ligand": "nPr", "count": 8, "distances_Å": {"V–C": 2.008}, "bond_order": 0.86, "relaxed_force_constant_N_per_m": 191, "ligand's_intrinsic_charge_e": -0.32}], "angles_degrees": {"C–V–C": [106, 107, 109, 111, 113]}, "distance_between_the_centres_Å": 4.879, "bond_order_between_the_centres": 0.0, "centre's_charge_e": {"intrinsic": 1.29, "Bader": 1.7}, "centre's_intrinsic_spin_population": 1.18, "dipole_moment_D": 0.26, "highest_filled_level_eV": -6.06, "orbital_gap_eV": 4.24, "zero_point_energy_kJ_per_mol": 1934.8, "entropy_at_298_K_J_per_mol_K": 1061, "strongest_harmonic_infrared_bands_[cm⁻¹,km/mol]": [[601, 266], [3026, 97], [3038, 392], [3064, 86], [3115, 518]], "atoms_Å": "V 0.000 0.000 0.000; C -3.168 -1.642 -2.564; C -2.466 -1.168 -1.298; C -1.190 -0.389 -1.570; H -4.088 -2.185 -2.337; H -2.519 -2.303 -3.143; H -3.427 -0.794 -3.203; H -3.153 -0.543 -0.719; H -2.248 -2.036 -0.666; H -0.473 -0.995 -2.153; H -1.389 0.514 -2.157; C 1.272 -4.177 0.675; C 0.940 -2.890 -0.069; C 0.563 -1.740 0.849; H 1.539 -4.984 -0.012; H 0.420 -4.511 1.272; H 2.111 -4.025 1.358; H 0.123 -3.085 -0.771; H 1.800 -2.604 -0.684; H 1.357 -1.537 1.581; H -0.342 -1.980 1.433; C -1.010 2.097 3.603; C -0.231 1.484 2.445; C -1.120 1.099 1.266; H -1.549 2.989 3.277; H -0.350 2.383 4.426; H -1.745 1.388 3.990; H 0.534 2.193 2.111; H 0.315 0.609 2.818; H -1.960 0.472 1.595; H -1.540 1.988 0.785; C 3.700 1.263 -2.081; C 2.463 0.434 -1.763; C 1.682 0.950 -0.568; H 4.391 1.265 -1.234; H 3.430 2.301 -2.286; H 4.235 0.876 -2.951; H 2.768 -0.603 -1.585; H 1.812 0.405 -2.644; H 1.281 1.960 -0.766; H 2.325 1.045 0.319; V -1.469 4.142 -2.119; C -5.190 1.836 -2.493; C -3.888 2.511 -2.905; C -3.036 2.950 -1.727; H -5.773 1.519 -3.361; H -5.808 2.515 -1.901; H -4.991 0.954 -1.881; H -3.310 1.823 -3.532; H -4.119 3.371 -3.544; H -3.591 3.649 -1.076; H -2.747 2.098 -1.102; C -3.845 7.687 -3.264; C -3.397 6.466 -2.471; C -2.129 5.827 -3.009; H -4.758 8.124 -2.853; H -4.039 7.422 -4.307; H -3.071 8.458 -3.260; H -4.207 5.729 -2.462; H -3.249 6.758 -1.425; H -1.304 6.551 -3.050; H -2.275 5.465 -4.041; C 1.831 3.358 -4.744; C 0.963 3.918 -3.624; C -0.283 3.080 -3.357; H 2.148 2.339 -4.513; H 2.726 3.964 -4.902; H 1.273 3.326 -5.683; H 1.560 3.991 -2.709; H 0.686 4.948 -3.882; H -0.846 2.904 -4.284; H -0.016 2.102 -2.942; C -0.488 5.561 1.961; C -1.339 5.193 0.752; C -0.525 4.697 -0.430; H 0.215 6.359 1.710; H 0.096 4.704 2.301; H -1.101 5.903 2.799; H -1.927 6.068 0.455; H -2.068 4.430 1.043; H 0.000 3.758 -0.180; H 0.256 5.419 -0.708"}}, {"species": "V(nPr)4", "name": "tetrapropylvanadium", "formula": "C12H28V", "spin": "doublet", "⟨S²⟩_in_ωB97M-V": 0.769, "starts_relaxed": {"by the learned potential": 56, "by DFT, until clearly higher": 2}, "in_PBE0-D3(BJ)": {"bonds_to_the_centre": [{"ligand": "nPr", "count": 4, "distances_Å": {"V–C": 2.01}, "bond_order": 0.86, "relaxed_force_constant_N_per_m": 190, "ligand's_intrinsic_charge_e": -0.32}], "angles_degrees": {"C–V–C": [105, 111, 112]}, "centre's_charge_e": {"intrinsic": 1.29, "Bader": 1.7}, "centre's_intrinsic_spin_population": 1.18, "dipole_moment_D": 0.0, "highest_filled_level_eV": -6.05, "orbital_gap_eV": 4.31, "zero_point_energy_kJ_per_mol": 964.4, "entropy_at_298_K_J_per_mol_K": 634, "strongest_harmonic_infrared_bands_[cm⁻¹,km/mol]": [[491, 63], [590, 127], [3037, 234], [3063, 84], [3113, 295]], "atoms_Å": "V 0.000 0.000 0.000; C -2.821 -1.385 3.078; C -1.547 -0.824 2.460; C -1.502 -0.944 0.946; H -2.819 -1.289 4.166; H -3.700 -0.861 2.695; H -2.937 -2.443 2.833; H -1.444 0.227 2.754; H -0.683 -1.340 2.891; H -1.553 -1.992 0.622; H -2.363 -0.430 0.483; C 0.552 0.314 -4.356; C 0.830 0.488 -2.869; C -0.332 0.078 -1.981; H 0.331 -0.731 -4.589; H 1.404 0.622 -4.966; H -0.313 0.907 -4.661; H 1.723 -0.091 -2.605; H 1.086 1.535 -2.672; H -1.230 0.676 -2.188; H -0.610 -0.977 -2.156; C 3.166 -3.055 0.042; C 1.797 -2.424 -0.180; C 1.653 -1.051 0.452; H 3.955 -2.428 -0.380; H 3.236 -4.042 -0.422; H 3.372 -3.168 1.109; H 1.026 -3.092 0.219; H 1.608 -2.359 -1.258; H 2.418 -0.354 0.065; H 1.789 -1.090 1.541; C -0.902 4.127 1.229; C -1.084 2.761 0.580; C 0.180 1.917 0.580; H -0.593 4.024 2.271; H -0.129 4.701 0.713; H -1.826 4.711 1.207; H -1.431 2.896 -0.449; H -1.888 2.227 1.099; H 0.991 2.403 0.022; H 0.553 1.763 1.609"}}], "notes_on_the_results": {"doubts": ["In ωB97M-V, [V(nPr)4]2 is a mixture of spins (⟨S²⟩ is 1.04, against 0.00 for a pure singlet), and its energy isn't corrected for that.", "In ωB97M-V the triplet of [V(nPr)4]2 is only 0 kJ/mol higher, which is too little to be sure of its spin."], "remarks": ["The lowest dimer found is a loose pair, with no bonded bridge."]}, "run_times": ["search over shapes, conformers and spins, with the learned potential OrbMol-v2, 2 runs (41 to 82 atoms): 600 to 4,467 s each on 4 vCPUs (AMD EPYC).", "PBE0-D3(BJ) relaxations and vibrations, in the DFT code (82 atoms): 1,063 s on one H200.", "single points in four functionals, with PBE0's charges and bond orders, in the DFT code, 2 runs (82 atoms): 143 to 170 s each on one H200.", "PBE0-D3(BJ) relaxations and vibrations, in the DFT code (41 atoms): 960 s on 16 vCPUs (AMD EPYC).", "single points in four functionals, with PBE0's charges and bond orders, in the DFT code (41 atoms): 633 s on 16 vCPUs (AMD EPYC)."]}